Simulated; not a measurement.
{"formula": "InSiO3", "space_group": "P-31m", "property": "effective masses", "method": {"name": "r²SCAN without spin–orbit coupling or phonons, as the bare bands' conductivity masses, averaged over each edge's carriers at 300 K", "program": "The DFT code and BoltzTraP2 26.3.1", "known_error": "In our tests against HSE06 with spin–orbit coupling, r²SCAN's mean masses were 8% off for the electrons of 12 semiconductors and 13% off for the holes of nine, which were mostly too light."}, "notes": ["A carrier's mass is the harmonic mean over directions.", "The distance to the next band is the least at one k-point, among the states within 0.1 eV of the edge.", "The remaining notes are on the crystal's structure and ground state.", "The gap in r²SCAN is typically 20 to 30% too narrow, by our tests."], "values": {"electron_mass_mₑ": 0.38, "electron_masses_by_direction_mₑ": {"in the ab plane": 0.53, "along c": 0.25}, "electron_density_of_states_mass_mₑ": 0.4, "effective_density_of_conduction_states_at_300_K_per_cm3": 6.4e+18, "conduction_bottom_at": "A", "distance_to_the_next_conduction_band_eV": 2.67, "hole_mass_mₑ": 0.67, "hole_masses_by_direction_mₑ": {"in the ab plane": 2.9, "along c": 0.26}, "hole_density_of_states_mass_mₑ": 1.3, "effective_density_of_valence_states_at_300_K_per_cm3": 3.6e+19, "valence_top_at": "A", "distance_to_the_next_valence_band_eV": 0.83}, "structure": {"cell": {"a": 4.75, "c": 6.827}, "sites": [["In", "2e", 0, 0, 0.3007], ["Si", "2c", "1/3", "2/3", 0], ["O", "6k", 0.379, 0, 0.1437]], "relaxed_in": "r²SCAN", "starting_structure": "a calculated one from the Alexandria database"}, "ground_state": {"method": "r²SCAN", "program": "dft", "energy_above_hull_meV_per_atom": 74, "magnetic_order": "none"}, "notes_on_the_results": {"notes": ["The remaining notes are on the crystal's structure and ground state.", "The crystal's relaxation began in space group P-1 with 10 atoms in the primitive cell, and ended within 0.03 Å of the higher symmetry of space group P-31m."]}, "run_times": {"this_property": ["r²SCAN single point with band energies (10 atoms, 75 k-points, bands at 114 k-points): 10 s on 4 vCPUs (AMD EPYC).", "r²SCAN single point with band energies, 4 runs (10 atoms, 75 k-points): from 6 s (bands at 320 k-points) to 8 s (bands at 258 k-points) on 16 vCPUs (AMD EPYC), summing to 27 s.", "BoltzTraP2, band interpolation and Boltzmann transport (10 atoms, 2 bands, 612 irreducible k-points): 5 s on 4 vCPUs (AMD EPYC).", "Together these used 8.2 vCPU-minutes."]}}